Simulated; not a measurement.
{"formula": "YAu2", "space_group": "I4/mmm", "property": "cell", "units": {"volume": "Å³ per atom", "a": "Å", "c": "Å"}, "notes": ["A calculated cell leaves out zero-point and thermal expansion, unless its method names them.", "The starting structure is a calculated one from the Materials Project, with 3 atoms in the primitive cell.", "A method without structure_from relaxed the crystal itself. Its time sums all of its runs on this crystal, with any search of magnetic orders. A method with structure_from starts from that ground state, whose runs its time leaves out, and so does one with relaxed_again_from, which then relaxes the crystal by its own method. Runs on elements and free atoms, which many crystals share, are mostly left out too. Machines differ, so like runs' times can differ severalfold. K-points are counted before symmetry."], "calculated": {"learned potentials": [{"method": "MACE-MPA-0 (a learned potential that was trained on PBE), at its own relaxed structure and not DFT's", "program": "UPET 0.3.1; MACE 0.3.16; ASE 3.30", "calculation": "a look by learned potentials", "values": {"volume": 21.53}, "vCPU_hours": 0.26, "longest_run": "The learned potentials MACE-MPA-0, PET-MAD, PET-OMat and PET-OMATPES, relaxation in each (34 atoms): 34 s on 4 vCPUs (Intel Xeon)", "time_is_shared_with": ["PET-MAD", "PET-OMATPES", "PET-OMat"]}, {"method": "PET-MAD (a learned potential that was trained on r²SCAN), at its own relaxed structure and not DFT's", "program": "UPET 0.3.1; MACE 0.3.16; ASE 3.30", "calculation": "a look by learned potentials", "values": {"volume": 21.04}, "vCPU_hours": 0.26, "longest_run": "The learned potentials MACE-MPA-0, PET-MAD, PET-OMat and PET-OMATPES, relaxation in each (34 atoms): 34 s on 4 vCPUs (Intel Xeon)", "time_is_shared_with": ["PET-OMATPES", "PET-OMat", "MACE-MPA-0"]}, {"method": "PET-OMat (a learned potential that was trained on PBE), at its own relaxed structure and not DFT's", "program": "UPET 0.3.1; MACE 0.3.16; ASE 3.30", "calculation": "a look by learned potentials", "values": {"volume": 21.21}, "vCPU_hours": 0.26, "longest_run": "The learned potentials MACE-MPA-0, PET-MAD, PET-OMat and PET-OMATPES, relaxation in each (34 atoms): 34 s on 4 vCPUs (Intel Xeon)", "time_is_shared_with": ["PET-MAD", "PET-OMATPES", "MACE-MPA-0"]}, {"method": "PET-OMATPES (a learned potential that was trained on r²SCAN), at its own relaxed structure and not DFT's", "program": "UPET 0.3.1; MACE 0.3.16; ASE 3.30", "calculation": "a look by learned potentials", "values": {"volume": 20.87}, "vCPU_hours": 0.26, "longest_run": "The learned potentials MACE-MPA-0, PET-MAD, PET-OMat and PET-OMATPES, relaxation in each (34 atoms): 34 s on 4 vCPUs (Intel Xeon)", "time_is_shared_with": ["PET-MAD", "PET-OMat", "MACE-MPA-0"]}], "the local density approximation": [{"method": "LDA", "program": "our DFT code", "values": {"volume": 19.63, "a": 3.647, "c": 8.854}, "vCPU_hours": 0.041, "longest_run": "Our DFT code, LDA relaxation (3 atoms, 3,888 k-points, 4 steps): 11 s on 4 vCPUs (AMD EPYC)"}], "GGAs": [{"method": "BLYP", "program": "our DFT code", "values": {"volume": 22.67, "a": 3.849, "c": 9.181}, "vCPU_hours": 0.039, "longest_run": "Our DFT code, BLYP relaxation (3 atoms, 3,200 k-points, 5 steps): 11 s on 4 vCPUs (AMD EPYC)"}, {"method": "PBE", "program": "VASP 6.6.1", "values": {"volume": 21.27, "a": 3.75, "c": 9.076}}, {"method": "PBE", "program": "our DFT code", "values": {"volume": 21.27, "a": 3.751, "c": 9.071}, "vCPU_hours": 0.039, "longest_run": "Our DFT code, PBE relaxation (3 atoms, 3,888 k-points, 4 steps): 11 s on 4 vCPUs (AMD EPYC)"}, {"method": "PBEsol", "program": "our DFT code", "values": {"volume": 20.2, "a": 3.682, "c": 8.941}, "vCPU_hours": 0.044, "longest_run": "Our DFT code, PBEsol relaxation (3 atoms, 3,888 k-points, 4 steps): 13 s on 4 vCPUs (AMD EPYC)"}, {"method": "PBEsol", "program": "VASP 6.6.1", "values": {"volume": 20.2, "a": 3.683, "c": 8.938}}, {"method": "revPBE", "program": "our DFT code", "values": {"volume": 21.73, "a": 3.78, "c": 9.128}, "vCPU_hours": 0.037, "longest_run": "Our DFT code, revPBE relaxation (3 atoms, 3,888 k-points, 4 steps): 10 s on 4 vCPUs (AMD EPYC)"}, {"method": "RPBE", "program": "our DFT code", "values": {"volume": 21.92, "a": 3.79, "c": 9.155}, "vCPU_hours": 0.041, "longest_run": "Our DFT code, RPBE relaxation (3 atoms, 3,200 k-points, 4 steps): 11 s on 4 vCPUs (AMD EPYC)"}], "GGAs with dispersion forces": [{"method": "BEEF-vdW", "program": "VASP 6.6.1", "values": {"volume": 21.83, "a": 3.778, "c": 9.178}}, {"method": "optB86b-vdW", "program": "VASP 6.6.1", "values": {"volume": 20.66, "a": 3.711, "c": 8.999}}, {"method": "PBE+D3", "program": "our DFT code", "values": {"volume": 20.41, "a": 3.691, "c": 8.989}, "vCPU_hours": 0.04, "longest_run": "Our DFT code, PBE+D3 relaxation (3 atoms, 3,888 k-points, 4 steps): 10 s on 4 vCPUs (AMD EPYC)"}, {"method": "rev-vdW-DF2", "program": "VASP 6.6.1", "values": {"volume": 20.76, "a": 3.719, "c": 9.007}}, {"method": "revPBE+D3", "program": "our DFT code", "values": {"volume": 20.1, "a": 3.666, "c": 8.97}, "vCPU_hours": 0.037, "longest_run": "Our DFT code, revPBE+D3 relaxation (3 atoms, 3,888 k-points, 4 steps): 9 s on 4 vCPUs (AMD EPYC)"}, {"method": "rVV10", "program": "VASP 6.6.1", "values": {"volume": 21.75, "a": 3.775, "c": 9.161}}, {"method": "vdW-DF-cx", "program": "VASP 6.6.1", "values": {"volume": 20.32, "a": 3.688, "c": 8.962}}, {"method": "vdW-DF2", "program": "VASP 6.6.1", "values": {"volume": 23.47, "a": 3.885, "c": 9.332}}, {"method": "vdW-DF3-opt2", "program": "VASP 6.6.1", "values": {"volume": 20.67, "a": 3.713, "c": 8.996}}], "meta-GGAs": [{"method": "LAK", "program": "VASP 6.6.1", "values": {"volume": 22.35, "a": 3.808, "c": 9.248}}, {"method": "MS2", "program": "VASP 6.6.1", "values": {"volume": 20.38, "a": 3.69, "c": 8.979}}, {"method": "revTPSS", "program": "VASP 6.6.1", "values": {"volume": 20.35, "a": 3.683, "c": 9.001}}, {"method": "r²SCAN", "program": "our DFT code", "values": {"volume": 20.87, "a": 3.727, "c": 9.014}, "vCPU_hours": 0.074, "longest_run": "Our DFT code, r²SCAN relaxation (3 atoms, 3,888 k-points, 4 steps): 23 s on 4 vCPUs (Intel Xeon 6975P-C)"}, {"method": "r²SCAN", "program": "VASP 6.6.1", "values": {"volume": 20.87, "a": 3.729, "c": 9.008}}, {"method": "r²SCAN", "program": "ABINIT 10.8.3", "values": {"volume": 20.88, "a": 3.728, "c": 9.012}}, {"method": "r²SCAN+D3", "program": "our DFT code", "values": {"volume": 20.48, "a": 3.699, "c": 8.981}, "vCPU_hours": 0.083, "longest_run": "Our DFT code, r²SCAN+D3 relaxation (3 atoms, 3,888 k-points, 4 steps): 11 s on 16 vCPUs (Intel Xeon)"}, {"method": "r²SCAN+D4", "program": "our DFT code", "values": {"volume": 20.64, "a": 3.711, "c": 8.993}, "vCPU_hours": 0.071, "longest_run": "Our DFT code, r²SCAN+D4 relaxation (3 atoms, 3,888 k-points, 4 steps): 8 s on 16 vCPUs (Intel Xeon)"}, {"method": "r²SCAN+rVV10", "program": "our DFT code", "values": {"volume": 20.52, "a": 3.702, "c": 8.987}, "vCPU_hours": 0.13, "longest_run": "Our DFT code, r²SCAN+rVV10 relaxation (3 atoms, 3,888 k-points, 4 steps): 21 s on 16 vCPUs (Intel Xeon)"}, {"method": "SCAN", "program": "VASP 6.6.1", "values": {"volume": 20.48, "a": 3.705, "c": 8.95}}], "hybrid functionals": [{"method": "B3LYP", "program": "our DFT code", "values": {"volume": 22.02, "a": 3.804, "c": 9.129}, "vCPU_hours": 0.87, "longest_run": "Our DFT code, B3LYP relaxation (3 atoms, 432 k-points, 5 steps): 3.0 min on 16 vCPUs (Intel Xeon)"}, {"method": "HSE06", "program": "our DFT code", "values": {"volume": 20.88, "a": 3.725, "c": 9.028}, "vCPU_hours": 0.42, "longest_run": "Our DFT code, HSE06 relaxation (3 atoms, 432 k-points, 3 steps): 76 s on 16 vCPUs (Intel Xeon)"}, {"method": "HSE06", "program": "VASP 6.6.1", "values": {"volume": 20.93, "a": 3.731, "c": 9.021}}, {"method": "HSE06+D3", "program": "our DFT code", "values": {"volume": 19.74, "a": 3.647, "c": 8.908}, "vCPU_hours": 0.62, "longest_run": "Our DFT code, HSE06+D3 relaxation (3 atoms, 432 k-points, 5 steps): 1.9 min on 16 vCPUs (Intel Xeon)"}, {"method": "HSEsol", "program": "our DFT code", "values": {"volume": 20.2, "a": 3.683, "c": 8.936}, "vCPU_hours": 0.45, "longest_run": "Our DFT code, HSEsol relaxation (3 atoms, 432 k-points, 5 steps): 86 s on 16 vCPUs (AMD EPYC)"}, {"method": "PBE0", "program": "our DFT code", "values": {"volume": 20.86, "a": 3.722, "c": 9.036}, "vCPU_hours": 0.42, "longest_run": "Our DFT code, PBE0 relaxation (3 atoms, 432 k-points, 4 steps): 80 s on 16 vCPUs (AMD EPYC)"}, {"method": "r²SCAN0", "program": "our DFT code", "values": {"volume": 20.69, "a": 3.714, "c": 9}, "vCPU_hours": 0.41, "longest_run": "Our DFT code, r²SCAN0 relaxation (3 atoms, 432 k-points, 4 steps): 76 s on 16 vCPUs (AMD EPYC)"}, {"method": "r²SCANh", "program": "our DFT code", "values": {"volume": 20.78, "a": 3.721, "c": 9.005}, "vCPU_hours": 0.47, "longest_run": "Our DFT code, r²SCANh relaxation (3 atoms, 432 k-points, 4 steps): 90 s on 16 vCPUs (Intel Xeon)"}]}, "without_a_value": [{"methods": ["AM05 in VASP"], "why": "Our set-up doesn't run it."}, {"methods": ["optB88-vdW in VASP"], "why": "Our set-up doesn't run it."}, {"methods": ["r²SCAN-L in VASP"], "why": "Our set-up doesn't run it."}, {"methods": ["OFR2 in VASP"], "why": "Our set-up doesn't run it."}]}